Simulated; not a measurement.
{"formula": "Ba2FeO3Br", "space_group": "P4/nmm", "property": "magnetic ground state among collinear orders", "method": {"name": "r²SCAN+U+rVV10 (U = 2.5 eV on Fe)", "program": "dft", "known_error": "On oxides and halides with a U in our tests, it told rightly whether a magnet has a net moment or is an antiferromagnet in 158 of 184, missed measured ordered moments by 0.3 μB on average, and gave an order to 10 of 11 that really have none. Its competing phases and elements may have used any of our builds. Put on one zero, their energies agreed within 0.13 meV per atom in nine of ten, but about one magnetic run in fifty ended in another state."}, "notes": ["The moments are spins alone, and a site's is that within a sphere whose radius is about 0.4 of its atom's shortest bond.", "A label such as O1 counts that element's sites, in the structure's order.", "In our tests on oxides, the gap in r²SCAN with a U missed measured ones by 0.5 eV on average, and was about as often too wide as too narrow."], "caution": "Some of these results are doubtful; see the notes after them.", "values": {"magnetic_order": "antiferromagnetic", "kind_of_order_is_decided_in_this_method": true, "net_moment_μB_per_formula_unit": 0.0, "site_moments_μB": {"Fe": [3.75, -3.75], "O1": [0.21, -0.21]}, "list_of_orders": [{"order": "the ground state's order (spins opposed in all of the Fe–Fe pairs at 4.08 Å, half at 6.84 Å and half at 9.92 Å)", "energy_meV_per_magnetic_atom": -145}, {"order": "spins opposed in half of the Fe–Fe pairs at 4.08 Å, half at 6.84 Å and half at 9.92 Å", "energy_meV_per_magnetic_atom": -81}, {"order": "spins opposed in none of the Fe–Fe pairs at 4.08 Å, all at 6.84 Å and all at 9.92 Å", "energy_meV_per_magnetic_atom": -0.7}, {"order": "spins opposed in none of the Fe–Fe pairs at 4.08 Å, all at 6.84 Å and none at 9.92 Å", "energy_meV_per_magnetic_atom": -0.6}, {"order": "parallel spins", "energy_meV_per_magnetic_atom": 0}]}, "structure": {"origin_choice": 2, "cell": {"a": 4.062, "c": 15.767}, "sites": [["Ba", "2c", 0.25, 0.25, 0.0921], ["Ba", "2c", 0.25, 0.25, 0.3309], ["Fe", "2c", 0.25, 0.25, 0.8026], ["O", "2c", 0.25, 0.25, 0.9222], ["O", "4f", 0.75, 0.25, 0.2178], ["Br", "2c", 0.25, 0.25, 0.5768]], "relaxed_in": "r²SCAN+U+rVV10 (U = 2.5 eV on Fe)", "starting_structure": "a calculated one from the Materials Project"}, "ground_state": {"method": "r²SCAN+U+rVV10", "program": "dft", "energy_above_hull_meV_per_atom": 0}, "notes_on_the_results": {"notes": ["By their coarse meshes of k-points, the list's energies can be several meV off.", "Spins are opposed in all of the Fe–Fe pairs at 4.06 Å and in none at 5.74 Å. The spins form alternating (110) layers, 2.9 Å apart. The pairs that O bridges at over 140° are Fe–O–Fe at 4.06 Å (162°), all opposed.", "This is the lowest state found from seven collinear starts. The list's distances and energies, per Fe, are from rougher runs with fewer k-points, on the structure relaxed from parallel spins. With the two compared states relaxed and with the full k-points, this state lies 148 meV per Fe below parallel spins. The list leaves out further states, from 0.0 up."]}}